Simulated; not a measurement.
{"formula": "ZrIn2", "space_group": "I4_1/amd", "property": "plasma frequency and Fermi velocity", "method": {"name": "r²SCAN", "program": "The DFT code and BoltzTraP2 26.3.1", "known_error": "In our tests on 28 metals, its plasma frequencies missed the measured ones by 13% in the median and were mostly too high, most of all in the magnets Fe and FeSn, at 1.7 and 2.6 times the measured."}, "notes": ["BoltzTraP2 interpolated the bands from 218 irreducible k-points. The sums over the Fermi surface are at 300 K, without spin–orbit coupling. The plasma frequency is Drude's, unscreened. All electrons are taken to have one mean free path λ, which isn't calculated. Correlations that make electrons heavier are left out."], "structure": {"origin_choice": 2, "cell": {"a": 4.406, "c": 27.369}, "sites": [["Zr", "8e", 0, 0.25, 0.2979], ["In", "8e", 0, 0.25, 0.1246], ["In", "8e", 0, 0.25, 0.787]], "relaxed_in": "r²SCAN", "starting_structure": "a calculated one from the Materials Project"}, "values": {"plasma_frequency_eV": 3.45, "rms_fermi_velocity_1e5_m_per_s": 5.81, "resistivity_times_mean_free_path_1e-16_ohm_m2": 25.3, "lowest_plasma_frequency_eV": 3.17, "highest_plasma_frequency_eV": 3.58, "resistivity_times_mean_free_path_along_best_axis_1e-16_ohm_m2": 22.6, "resistivity_times_mean_free_path_along_worst_axis_1e-16_ohm_m2": 33.2}, "ground_state": {"method": "r²SCAN", "program": "dft", "energy_above_hull_meV_per_atom": 0, "magnetic_order": "none"}, "notes_on_the_results": {"notes": ["The plasma frequency is 3.58 eV in the ab plane and 3.17 along c, with a root mean square of 3.45.", "The resistivity times λ is 22.6 × 10⁻¹⁶ Ω m² in the ab plane and 33.2 along c, with a harmonic mean of 25.3."]}, "run_times": {"this_property": ["r²SCAN single point with band energies (12 atoms, 243 k-points, bands at 40 k-points): 18 s on 4 vCPUs (AMD EPYC).", "r²SCAN single point with band energies, 4 runs (12 atoms, 243 k-points): from 11 s (bands at 108 k-points) to 22 s (bands at 320 k-points) on 16 vCPUs (AMD EPYC), summing to 68 s.", "BoltzTraP2, band interpolation and Boltzmann transport, 3 runs (12 atoms, 6 bands): from 4 s (40 irreducible k-points) to 5 s (218 irreducible k-points) on 4 vCPUs (AMD EPYC), summing to 13 s.", "Together these used 20 vCPU-minutes."]}}